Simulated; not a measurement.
{"formula": "KSbSeS", "space_group": "P-1", "property": "spin–orbit splittings at the band edges", "method": {"name": "r²SCAN with spin–orbit coupling", "program": "dft", "known_error": "In our tests on 11 semiconductors with no atom heavier than tellurium, r²SCAN's split-off energies were typically 5% under the measured ones (in Carrier and Wei, arXiv:cond-mat/0403409), while its gaps are usually too narrow, and its spin splittings have had only one test against measurement (Sakano et al., arXiv:1205.3005)."}, "notes": ["The bands, and so the gap, were made self-consistent with spin–orbit coupling, with no atom moved.", "The crystal has an inversion, which with time reversal keeps every level twofold, so no band's spins are split.", "Coordinates of k are in the reciprocal axes of the conventional cell.", "The remaining notes are on the crystal's structure and ground state.", "The gap in r²SCAN+rVV10 is typically 20 to 30% too narrow, by our tests."], "structure": {"cell": {"a": 6.284, "b": 6.502, "c": 7.036, "alpha": 113.87, "beta": 109.34, "gamma": 91.69}, "sites": [["K", "2i", 0.1473, 0.3618, 0.257], ["Sb", "2i", 0.4114, 0.0974, 0.7657], ["Se", "2i", 0.1994, 0.8737, 0.2813], ["S", "2i", 0.3668, 0.7281, 0.7743]], "relaxed_in": "r²SCAN+rVV10", "starting_structure": "a calculated one, made by putting other elements into a structure from the Materials Project or the Crystallography Open Database and relaxing it with the learned potential PET-OMat"}, "values": {"r²SCAN_gap_without_the_coupling_eV": 1.54, "r²SCAN_gap_with_the_coupling_eV": 1.51, "valence_top_at": "zone-boundary point k = (0.5, −0.5, 0)", "conduction_bottom_at": "near k = (0.48, 0.47, −0.68)", "valence_spin_splitting_meV": 0, "valence_spin_splitting_coefficient_α_eV_Å": 0, "conduction_spin_splitting_meV": 0, "conduction_spin_splitting_coefficient_α_eV_Å": 0}, "ground_state": {"method": "r²SCAN+rVV10", "program": "dft", "energy_above_hull_meV_per_atom": 3, "magnetic_order": "none"}, "notes_on_the_results": {"notes": ["Without the coupling, neither edge is a threefold level that lies clear of the other bands, so no split-off energy is given."]}, "run_times": {"this_property": ["r²SCAN single point (8 atoms, 45 k-points): 15 s on 4 vCPUs (Intel Xeon).", "r²SCAN single point (8 atoms, 180 k-points): 11 s on 16 vCPUs (Intel Xeon).", "r²SCAN single point with band energies, 2 runs (8 atoms, 45 k-points): 8 s (bands at 104 k-points) and 10 s (bands at 155 k-points) on 16 vCPUs (Intel Xeon).", "r²SCAN single point with band energies, 2 runs (8 atoms, 45 k-points): 17 s (bands at 15 k-points) and 27 s (bands at 45 k-points) on 4 vCPUs (Intel Xeon).", "r²SCAN+SOC single point with band energies (8 atoms, 45 k-points, with a search for the band edges over many further k-points): 33 s on 16 vCPUs (Intel Xeon).", "Together these used 20 vCPU-minutes."]}}